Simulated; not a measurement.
{"defect": "a vacancy of Ge", "passivant": "2 H", "place": "3.5 Å into the Ge from interface 1, Ge(001) under GeO₂", "stack": "GeO₂ on Ge(001)", "series": ["H at one Ge vacancy (at Ge74, a vacancy of Ge) in a stack of GeO₂ on Ge(001), by the number of passivating atoms"], "model": "The clean cell has 193 atoms and is 11.4 × 11.4 Å in the plane. It repeats 18 Å of Ge and 11 Å of amorphous GeO₂, with no vacuum. In the plane the Ge has r²SCAN's lattice constant (a = 5.677 Å). The film is one small, fully bonded network of about 3.6 g/cm³, which stands in for the glass. The channel's atoms with one, two and three bonds to O number 4, 4 and 0 at interface 1, and 1, 4 and 3 at interface 2. The cell is one of 48 networks that were annealed by switching bonds under a model of springs, with six H atoms on chosen sorts of site. The learned potential PET-MAD relaxed the lowest, and r²SCAN chose among eight for a low energy, a clean gap, a small field in the channel and a usual density. The cell was aged until 47 anneals and pushes with PET-MAD proposed nothing that r²SCAN put 0.01 eV lower. r²SCAN then relaxed its atoms and its period. A real interface has many local structures, and this is only one.", "method": "Plane-wave PAW DFT in our DFT code, with waves that fade out about a cutoff of 510 eV and end at 561, the one k-point (¼, ¼, ¼) and 0.01 eV of Gaussian smearing. The meta-GGA r²SCAN and the screened hybrid HSE06 each relaxed all the atoms, at a fixed lattice. The learned potential PET-MAD, which knows no charge, relaxed 62 starts of the bare defect and 52 with the passivant, and proposed their forms. Rough neutral single points, and then the relaxed states' orbitals, suggested which charges could be stable with the Fermi level between about -0.2 and 1.2 eV on HSE06's scale below. No charge past ±4 was tried, nor past ±2 in a cell that differs from the clean one only by an O atom or an added H. r²SCAN relaxed the likeliest forms, and any that were built by rule, with the charge +4, +3, +2, +1, 0, −1, −2, −3 or −4 when bare and +2, +1, 0, −1 or −2 with the passivant. In each charge that the bare defect or the passivated one held, it also relaxed any new form among the lowest two that another learned potential found from those forms and 32 or more distortions. For the bare and the passivated defect that search had two rounds, whose starts and forms are counted together, repeats included. The second had more and other distortions, and handed up to twice as many forms to r²SCAN. HSE06 relaxed the lowest of them, and further starts. Each charge's lowest state was then solved again with a free spin and a search for lower electronic states. A charge counts only if it stays at the defect, and its periodic images are removed by this study's own solution of Komsa and Pasquarello's model for layered dielectrics. The single points are only of the charges that HSE06 holds. So small a cell can't show a shallow level. A layer's band edges are calculated apart, in the same functional on a k-mesh, and lined up by the potential at its inner atoms. They are the bulk material's, and lack a thin layer's confinement, though a monolayer's are those of the lone sheet. A crystal's have r²SCAN's shift from spin–orbit coupling, which nothing else has, and a glass's lie in the tails of its bands. No energy has vibrations or temperature.", "known_errors": "Against 10 measured activation energies of H₂'s reaction with dangling bonds and of the H's loss, with zero-point terms, HSE06 was 0.35 eV off on average (16% of their size). That missed our marks, but beat predicting no change between like cases. The others' mean misses were: HISS 0.36 eV (17%), r²SCAN 0.39 eV (18%). At the Si and Ge of a channel, its barriers counted from H₂ in the gas were on average 0.33 eV too low (21%), and its energies to free an H atom 0.48 eV too high (18%). Some of the measured barriers count from H₂ dissolved in the oxide, which could move that first error by 0.1 eV (6%) either way. Those are all in Si, SiGe, SiC or SiO₂, and no other material's, passivant's or step's energy was checked. r²SCAN's anharmonic X–H stretches were on average 2.6% from 12 measured ones, some of them on free surfaces. That failed our check, as it did no better between like cases than predicting no change. Against 10 measured levels of dangling bonds at Si and SiC under SiO₂, HSE06 was 0.58 eV off on average (28% of the gap). That failed our check, as it did no better between like cases than predicting no change. On Si its +1/0 levels were on average 0.31 eV too low (28%), and its 0/−1 levels 0.13 eV too high (12%). On SiC those of a C adatom over a second-layer C, which may not be the measured centre, were 2.01 eV too high (62%). Against 46 measured levels of main-group defects in bulk crystals, placed in the middle of such stacks' channels, HSE06 gave a value for 43, and was 0.13 eV off on average (7% of the gap). That missed our marks, but beat predicting no change between like cases. Against 24 measured levels of transition metals placed likewise, HSE06 was 0.18 eV off on average (13% of the gap). That passed our check. Against 9 measured levels in insulators, which are less surely assigned, HSE06 gave a value for 7, and was 0.54 eV off on average (8% of the insulator's calculated gap), mostly too low. That missed our marks, but beat predicting no change between like cases. Against 36 measured valence offsets at insulators, HSE06 was 0.73 eV off on average (36% of their size), mostly too low. That missed our marks, but beat predicting no change between like cases. HSE06's isotropic hyperfine couplings were a median of 22% from 9 measured ones. That missed our marks, but beat predicting no change between like cases. This stack's HSE06 barrier for holes from Ge into amorphous GeO₂, as a mean over its interfaces, is 0.64 eV (16%) under the median of 3 laboratories' measurements, which span 0.9 eV. A 4×4 k-mesh moved r²SCAN's formation energies of seven defects by up to 0.03 eV (about 1%) in a stack on Si that is 12 Å wide, and a Si vacancy's by 0.18 eV (about 5%) in one of 11 Å. The search for forms had one round unless the method says two, and it can miss a lower one, above all in a glass. After one round, a harder search put some charge over 0.1 eV lower in r²SCAN in 18 of 70 random defects, by 0.55 eV on average (19% of those formation energies) and up to 1.3. After two, a third round did so in 8 of 50 others, by 0.47 eV on average (23% of those formation energies) and up to 1.0. A state with fewer than two unpaired electrons had our DFT code's light search for lower electronic states, and its standard one lowered none of 180 such states. In 139 defects, VASP's r²SCAN levels on the same structures differed by 0.02 eV on average (0.8% of the first layer's HSE06 gap). In 73 cases drawn at random, a wider search from another seed found a passivated form over 0.1 eV lower in r²SCAN for 21, by up to 3.44 eV (74% of its binding energy). In 69 cases, VASP's r²SCAN binding energy on the same structures differed by 0.03 eV on average (0.5%).", "notes": ["The lone interstitial: In HSE06's charge +1 it brings the new bonds Ge50–H194 and Ge58–H194. In HSE06's charge −1 it brings the new bond Ge58–H194.", "Bare: In r²SCAN charge 0 lies 0.65 eV lower, by its relaxation alone, once the defect has moved to a site nearby, which isn't counted here.", "Bare: In r²SCAN charge −1 lies 0.29 eV lower, by its relaxation alone, once the defect has moved to a site nearby, which isn't counted here.", "Bare: At a level outside the gap of Ge, one of the two charges would in time give its carrier to those bands. It stays at the defect here, since this thin cell's gap is wider or its own atoms hold it.", "Bare: In a separate study of the same states, a cell of twice the area moved HSE06's level −2/−3 by -0.18 eV (27% of the gap) and −3/−4 by -0.23 eV (35% of the gap). So the levels aren't converged to better than that."], "conventions": "Edges, levels and orbitals count from each functional's own valence edge of Ge, where that layer comes nearest to the bare defect, though a lone interstitial inside that layer counts from the edge at its own place. A built-in field makes that edge vary with depth, which moves any energy that changes the charge. A binding energy is what it takes to remove the passivant, and a reaction energy is negative where passivation gives energy off. An energy at an edge or at mid-gap has the Fermi level there in Ge, and each defect in its lowest held charge. Atoms keep their numbers in the clean stack, added ones follow those, and z runs across the layers. Each near atom is at its periodic image nearest the defect, so a bond may cross the cell's edge. An IAO charge is an atom's charge in our DFT code's intrinsic atomic orbitals.", "band_edges_eV": {"HSE06": {"Ge": {"valence": 0.0, "conduction": 0.67}, "amorphous GeO₂": {"valence": -3.54, "conduction": 1.65}}, "HISS": {"Ge": {"valence": 0.0}, "amorphous GeO₂": {"valence": -4.04, "conduction": 2.24}}, "TASK": {"Ge": {"valence": 0.0, "conduction": 0.73}, "amorphous GeO₂": {"valence": -3.12, "conduction": 2.11}}, "r²SCAN": {"Ge": {"valence": 0.0, "conduction": 0.26}, "amorphous GeO₂": {"valence": -2.87, "conduction": 1.07}}, "G₀W₀ from HSE06, in the bulk crystal, on HSE06's scale, with no like correction to the defect's levels": {"known_error": "G₀W₀'s edges aren't shown to be better than the hybrids'.", "Ge": {"valence": -0.51, "conduction": 0.27}}}, "binding_energy_eV": {"against 2 free H atoms": {"with both in charge 0": {"HSE06": 6.05, "HISS": 6.5, "r²SCAN": 6.13}, "with both in charge −1": {"HSE06": 5.63, "HISS": 5.99, "r²SCAN": 5.67}, "with both in charge −2": {"HSE06": 5.31, "HISS": 5.78, "r²SCAN": 5.37}, "at the valence edge": {"HSE06": 5.99, "HISS": 6.48, "r²SCAN": 5.88}, "at mid-gap": {"HSE06": 5.56, "HISS": 6.01, "r²SCAN": 5.67}, "at the conduction edge": {"HSE06": 5.31, "HISS": 5.78, "r²SCAN": 5.46}}, "against 2 separate atoms of interstitial H, as found at one place 6.3 Å into the Ge": {"at the valence edge, where HSE06 gives that the charge +1": {"HSE06": 3.99, "r²SCAN": 3.97}, "at mid-gap, where HSE06 gives that the charge −1": {"HSE06": 4.22, "r²SCAN": 4.03}, "at the conduction edge, where HSE06 gives that the charge −1": {"HSE06": 3.3, "r²SCAN": 3.69}}}, "effect on the gap of Ge": {"bare, it has a deep level in the gap; with the passivant, it has a deep level in the gap": ["HSE06", "HISS", "TASK", "r²SCAN"]}, "lowest_held_charges_as_the_Fermi_level_rises_through_that_gap": {"bare": {"HSE06": ["−1", "−2"], "HISS": ["−1", "−2"], "TASK": ["−1", "−2", "−3"], "r²SCAN": ["−1", "−2"]}, "passivated": {"HSE06": ["0", "−1", "−2"], "HISS": ["0", "−1", "−2"], "TASK": ["0", "−1", "−2"], "r²SCAN": ["0", "−1"]}}, "charge_transition_levels_eV": {"bare": {"+1/0": {"HSE06": -0.37, "HISS": -0.09, "TASK": -0.45, "r²SCAN": -0.49}, "0/−1": {"HSE06": -0.06, "HISS": -0.02, "TASK": -0.29, "r²SCAN": -0.25}, "−1/−2": {"HSE06": 0.23, "HISS": 0.55, "TASK": 0.24, "r²SCAN": 0.06}}, "passivated": {"0/−1": {"HSE06": 0.37, "HISS": 0.48, "TASK": 0.25, "r²SCAN": 0.21}, "−1/−2": {"HSE06": 0.55, "HISS": 0.76, "TASK": 0.47, "r²SCAN": 0.36}}}, "agreement_of_the_functionals": {"spread_of_the_binding_energy_at_mid-gap": "0.45 eV, or 8% of HSE06's binding energy", "all_give_the_reaction_with_the_elements_one_sign": true}, "bare_at_mid-gap_in_HSE06": [{"charge": "−2", "net_spin_moment_mu_B": 0, "atoms": [{"atom": "Ge82", "bonds_angstrom": {"Ge93": 2.52, "Ge90": 2.527, "Ge77": 2.539}, "bond_angles_degrees": [88.7, 97.5, 103.4], "iao_charge": -0.23, "iao_charge_in_the_clean_stack": -0.05}, {"atom": "Ge68", "bonds_angstrom": {"Ge61": 2.485, "Ge60": 2.485, "Ge79": 2.603}, "bond_angles_degrees": [100.7, 102.3, 103.3], "iao_charge": 0.01, "iao_charge_in_the_clean_stack": 0.01}, {"atom": "Ge65", "bonds_angstrom": {"Ge57": 2.486, "Ge58": 2.494, "Ge73": 2.571}, "bond_angles_degrees": [97.8, 98.9, 104.4], "iao_charge": 0.0, "iao_charge_in_the_clean_stack": 0.0}, {"atom": "Ge83", "bonds_angstrom": {"Ge89": 2.508, "Ge92": 2.527, "Ge75": 2.562}, "bond_angles_degrees": [84.9, 103.7, 105.2], "iao_charge": -0.2, "iao_charge_in_the_clean_stack": -0.06}], "distances_across_the_defect_angstrom": {"Ge68–Ge65": 3.08, "Ge82–Ge83": 3.43, "Ge82–Ge65": 3.48, "Ge82–Ge68": 3.51, "Ge65–Ge83": 3.7, "Ge68–Ge83": 3.7}, "largest_move_of_a_host_atom_angstrom": {"within 5 Å": 0.44, "beyond": 0.16}, "localised_orbitals": [{"eV": -0.25, "spin": "both", "filling": 1.0, "share_on_the_near_atoms": 0.49, "largest_shares": {"Ge83": 0.1, "Ge65": 0.06, "Ge68": 0.06, "Ge89": 0.04}}, {"eV": 0.07, "spin": "both", "filling": 1.0, "share_on_the_near_atoms": 0.58, "largest_shares": {"Ge82": 0.17, "Ge83": 0.09, "Ge90": 0.05, "Ge85": 0.04}}, {"eV": 0.91, "spin": "both", "filling": 0.0, "share_on_the_near_atoms": 0.56, "largest_shares": {"Ge68": 0.14, "Ge65": 0.13, "Ge79": 0.07, "Ge73": 0.06}}], "included_correction_for_periodic_images_eV": 0.17}], "passivated_in_HSE06": [{"charge": "0", "net_spin_moment_mu_B": 0, "atoms": [{"atom": "H194", "bonds_angstrom": {"Ge82": 1.539}, "iao_charge": -0.06}, {"atom": "H195", "bonds_angstrom": {"Ge83": 1.541}, "iao_charge": -0.05}, {"atom": "Ge82", "bonds_angstrom": {"H194": 1.539, "Ge93": 2.444, "Ge90": 2.446, "Ge77": 2.457}, "bond_angles_degrees": [101.5, 103.0, 105.5, 108.4, 114.1, 122.6], "iao_charge": 0.0, "iao_charge_in_the_clean_stack": -0.05}, {"atom": "Ge68", "bonds_angstrom": {"Ge60": 2.461, "Ge61": 2.462, "Ge79": 2.564}, "bond_angles_degrees": [101.9, 104.0, 106.2], "iao_charge": -0.01, "iao_charge_in_the_clean_stack": 0.01}, {"atom": "Ge65", "bonds_angstrom": {"Ge57": 2.456, "Ge58": 2.467, "Ge73": 2.537}, "bond_angles_degrees": [100.0, 101.2, 107.8], "iao_charge": -0.02, "iao_charge_in_the_clean_stack": 0.0}, {"atom": "Ge83", "bonds_angstrom": {"H195": 1.541, "Ge89": 2.432, "Ge92": 2.461, "Ge75": 2.481}, "bond_angles_degrees": [95.1, 101.8, 109.3, 111.8, 116.7, 122.0], "iao_charge": -0.01, "iao_charge_in_the_clean_stack": -0.06}], "distances_across_the_defect_angstrom": {"Ge68–Ge65": 3.21, "Ge82–Ge68": 4.16, "Ge82–Ge65": 4.23, "Ge68–Ge83": 4.26, "Ge65–Ge83": 4.27, "Ge82–Ge83": 4.53}, "new_bonds_angstrom": {"Ge82–H194": 1.54, "Ge83–H195": 1.54}, "largest_move_of_a_host_atom_angstrom": {"within 5 Å": 0.38, "beyond": 0.15}, "localised_orbitals": [{"eV": 0.51, "spin": "both", "filling": 0.0, "largest_shares": {"Ge68": 0.17, "Ge65": 0.15, "Ge79": 0.07, "Ge73": 0.06}}], "included_correction_for_periodic_images_eV": 0.0, "near_atoms_angstrom": {"H194": [0.61, 0.71, 0.16], "H195": [-0.6, -0.66, 0.42], "Ge82": [1.69, 1.47, 0.95], "Ge83": [-1.57, -1.67, 1.06], "Ge65": [-1.11, 1.05, -2.2], "Ge68": [-1.22, -2.18], "Ge73": [-2.59, 2.55, -0.79], "Ge93": [3.07, -0.16, 2.12], "Ge90": [0.4, 3.2, 2.11], "Ge79": [2.61, -2.76, -0.74], "Ge92": [-0.07, -2.98, 2.51], "Ge75": [-2.76, -2.9, -0.73], "Ge89": [-3.57, 1.92], "Ge77": [2.9, 2.81], "Ge97": [1.69, -1.58, 3.54], "Ge81": [-1.33, 4.13, 0.6], "O158": [-0.43, 2.58, 3.54], "Ge84": [1.26, -4.24, 0.75], "Ge58": [0.03, 2.75, -3.57], "Ge61": [2.77, -0.03, -3.61], "Ge57": [-2.77, -0.07, -3.61], "Ge60": [0.01, -2.84, -3.64]}}, {"charge": "−1", "net_spin_moment_mu_B": 1, "atoms": [{"atom": "H194", "bonds_angstrom": {"Ge82": 1.539}, "iao_charge": -0.05}, {"atom": "H195", "bonds_angstrom": {"Ge83": 1.54}, "iao_charge": -0.04}, {"atom": "Ge82", "bonds_angstrom": {"H194": 1.539, "Ge93": 2.444, "Ge90": 2.446, "Ge77": 2.458}, "bond_angles_degrees": [101.4, 102.9, 105.4, 108.9, 113.7, 122.8], "iao_charge": 0.0, "iao_charge_in_the_clean_stack": -0.05}, {"atom": "Ge68", "bonds_angstrom": {"Ge60": 2.473, "Ge61": 2.479, "Ge79": 2.519}, "bond_angles_degrees": [101.1, 101.4, 103.1], "iao_charge": -0.09, "iao_charge_in_the_clean_stack": 0.01}, {"atom": "Ge65", "bonds_angstrom": {"Ge57": 2.465, "Ge58": 2.474, "Ge73": 2.492}, "bond_angles_degrees": [99.6, 100.8, 104.0], "iao_charge": -0.1, "iao_charge_in_the_clean_stack": 0.0}, {"atom": "Ge83", "bonds_angstrom": {"H195": 1.54, "Ge89": 2.43, "Ge92": 2.46, "Ge75": 2.481}, "bond_angles_degrees": [95.1, 101.2, 109.4, 112.3, 116.7, 122.2], "iao_charge": -0.01, "iao_charge_in_the_clean_stack": -0.06}], "distances_across_the_defect_angstrom": {"Ge68–Ge65": 3.29, "Ge82–Ge68": 4.06, "Ge82–Ge65": 4.14, "Ge68–Ge83": 4.15, "Ge65–Ge83": 4.19, "Ge82–Ge83": 4.5}, "new_bonds_angstrom": {"Ge82–H194": 1.54, "Ge83–H195": 1.54}, "largest_move_of_a_host_atom_angstrom": {"within 5 Å": 0.32, "beyond": 0.14}, "hirshfeld_spins": {"Ge68": 0.21, "Ge65": 0.19, "Ge79": 0.08, "Ge73": 0.07}, "hyperfine_couplings_MHz": [{"atom": "Ge68", "isotope": "Ge-73", "isotropic": -194.7, "principal_values": [-213.2, -186.3, -184.5]}, {"atom": "Ge65", "isotope": "Ge-73", "isotropic": -182.3, "principal_values": [-199.1, -174.7, -173.3]}, {"atom": "Ge79", "isotope": "Ge-73", "isotropic": -28.7, "principal_values": [-37.4, -24.6, -24.0]}, {"atom": "Ge73", "isotope": "Ge-73", "isotropic": -19.8, "principal_values": [-27.6, -16.2, -15.5]}], "localised_orbitals": [{"eV": 0.27, "spin": "up", "filling": 1.0, "share_on_the_near_atoms": 0.54, "largest_shares": {"Ge68": 0.14, "Ge65": 0.14, "Ge79": 0.07, "Ge73": 0.06}}, {"eV": 0.87, "spin": "down", "filling": 0.0, "share_on_the_near_atoms": 0.58, "largest_shares": {"Ge68": 0.16, "Ge65": 0.15, "Ge79": 0.07, "Ge73": 0.06}}], "included_correction_for_periodic_images_eV": 0.02}, {"charge": "−2", "net_spin_moment_mu_B": 0, "atoms": [{"atom": "H194", "bonds_angstrom": {"Ge82": 1.542}, "iao_charge": -0.04}, {"atom": "H195", "bonds_angstrom": {"Ge68": 1.531}, "iao_charge": -0.04}, {"atom": "Ge82", "bonds_angstrom": {"H194": 1.542, "Ge93": 2.445, "Ge90": 2.448, "Ge77": 2.467}, "bond_angles_degrees": [100.0, 101.8, 107.7, 108.6, 113.7, 123.5], "iao_charge": 0.0, "iao_charge_in_the_clean_stack": -0.05}, {"atom": "Ge68", "bonds_angstrom": {"H195": 1.531, "Ge79": 2.429, "Ge60": 2.444, "Ge61": 2.449}, "bond_angles_degrees": [104.7, 106.6, 108.9, 109.4, 112.4, 114.5], "iao_charge": 0.06, "iao_charge_in_the_clean_stack": 0.01}, {"atom": "Ge65", "bonds_angstrom": {"Ge73": 2.455, "Ge57": 2.479, "Ge58": 2.496}, "bond_angles_degrees": [97.5, 99.1, 99.4], "iao_charge": -0.17, "iao_charge_in_the_clean_stack": 0.0}, {"atom": "Ge83", "bonds_angstrom": {"Ge89": 2.485, "Ge92": 2.511, "Ge75": 2.549}, "bond_angles_degrees": [86.2, 104.0, 105.9], "iao_charge": -0.2, "iao_charge_in_the_clean_stack": -0.06}], "distances_across_the_defect_angstrom": {"Ge65–Ge83": 3.66, "Ge68–Ge65": 3.78, "Ge82–Ge83": 3.99, "Ge82–Ge65": 4.04, "Ge68–Ge83": 4.07, "Ge82–Ge68": 4.34}, "new_bonds_angstrom": {"Ge68–H195": 1.53, "Ge82–H194": 1.54}, "largest_move_of_a_host_atom_angstrom": {"within 5 Å": 0.36, "beyond": 0.19}, "localised_orbitals": [{"eV": -0.33, "spin": "both", "filling": 1.0, "share_on_the_near_atoms": 0.52, "largest_shares": {"Ge83": 0.14, "Ge65": 0.06, "Ge96": 0.05, "Ge89": 0.04}}, {"eV": 0.21, "spin": "both", "filling": 1.0, "share_on_the_near_atoms": 0.47, "largest_shares": {"Ge65": 0.14, "Ge73": 0.05, "Ge92": 0.04, "Ge70": 0.03}}], "included_correction_for_periodic_images_eV": 0.16}], "hydrogen's_vibrations_in_r²SCAN": {"charge": "0", "stretches_with_only_that_bond's_atoms_moving_per_cm": [{"bond": "Ge83–H195", "length_angstrom": 1.538, "with_H": {"harmonic": 2037, "anharmonic_fundamental": 1951}, "with_D": {"harmonic": 1451, "anharmonic_fundamental": 1407}}], "harmonic_modes_of_its_H_with_all_other_atoms_held_per_cm": [515, 545, 564, 600, 2017, 2048], "their_zero_point_energy_eV": {"H": 0.39, "D": 0.276}}, "higher_forms_with_the_passivant": {"charge 0": {"r²SCAN": [{"eV_higher": 0.43, "net_spin_moment_mu_B": 0, "new_bonds_angstrom": {"Ge65–H195": 1.55, "Ge82–H194": 1.54}}, {"eV_higher": 0.52, "net_spin_moment_mu_B": 0, "new_bonds_angstrom": {"Ge65–H194": 1.54, "Ge83–H195": 1.56}}, {"eV_higher": 0.61, "net_spin_moment_mu_B": 0, "new_bonds_angstrom": {"Ge68–H194": 1.53, "Ge83–H195": 1.55}}, {"net_spin_moment_mu_B": 0, "new_bonds_angstrom": {"Ge82–H194": 1.54, "Ge83–H195": 1.72, "Ge89–H195": 1.68}, "broken_bonds_angstrom": {"Ge83–Ge89": 3.18}}]}, "charge −1": {"r²SCAN": [{"eV_higher": 0.15, "net_spin_moment_mu_B": 1, "new_bonds_angstrom": {"Ge65–H195": 1.54, "Ge82–H194": 1.54}}, {"eV_higher": 0.31, "net_spin_moment_mu_B": 1, "new_bonds_angstrom": {"Ge65–H194": 1.54, "Ge83–H195": 1.56}}, {"eV_higher": 0.35, "net_spin_moment_mu_B": 1, "new_bonds_angstrom": {"Ge68–H194": 1.54, "Ge83–H195": 1.56}}, {"eV_higher": 0.85, "net_spin_moment_mu_B": 1, "new_bonds_angstrom": {"Ge82–H194": 1.54, "Ge83–H195": 1.79, "Ge89–H195": 1.65}, "broken_bonds_angstrom": {"Ge83–Ge89": 3.22}}]}, "charge −2": {"r²SCAN": [{"eV_higher": 0.15, "net_spin_moment_mu_B": 0, "new_bonds_angstrom": {"Ge82–H194": 1.54, "Ge83–H195": 1.54}}, {"eV_higher": 0.21, "net_spin_moment_mu_B": 0, "new_bonds_angstrom": {"Ge65–H194": 1.53, "Ge83–H195": 1.56}}, {"eV_higher": 0.26, "net_spin_moment_mu_B": 0, "new_bonds_angstrom": {"Ge65–Ge83": 2.6, "Ge68–Ge83": 2.57, "Ge82–H194": 1.58, "Ge89–H195": 1.53}, "broken_bonds_angstrom": {"Ge83–Ge89": 3.88, "Ge83–Ge92": 3.66}}]}}, "charges_tried_and_not_held_with_the_passivant": {"r²SCAN": {"+2": "a hole lay in the stack's own filled states, wholly or in part"}}, "run_times": ["r²SCAN relaxation in our DFT code, 30 runs (193 to 194 atoms): 119 to 2,552 s each on 16 vCPUs (AMD EPYC, AMD EPYC 9755, Intel Xeon).", "search of the defect's forms with the learned potential PET-MAD, 6 runs (192 to 194 atoms): 136 to 215 s each on 16 vCPUs (AMD EPYC, Intel Xeon).", "r²SCAN single point with a search for lower states in our DFT code, 6 runs (193 to 194 atoms): 159 to 633 s each on 16 vCPUs (AMD EPYC, Intel Xeon, Intel Xeon Platinum 8488C).", "r²SCAN rough single points on the proposed forms in our DFT code, 13 runs (192 to 194 atoms): 60 to 226 s each on 16 vCPUs (AMD EPYC, AMD EPYC 9755, Intel Xeon, Intel Xeon 6975P-C, Intel Xeon Platinum 8488C).", "r²SCAN relaxation in our DFT code, 91 runs (192 to 194 atoms): 12 to 37 s each on one H100.", "relaxations with a learned potential, and not DFT, 24 runs (192 to 194 atoms): 5 to 15 s each on one shared H100.", "r²SCAN single point with a search for lower states in our DFT code, 13 runs (192 to 194 atoms): 13 to 41 s each on one H100.", "HSE06 relaxation in our DFT code, 5 runs (193 to 194 atoms): 317 to 1,253 s each on 32 vCPUs (AMD EPYC, AMD EPYC 9755, Intel Xeon).", "HSE06 single point with a search for lower states in our DFT code (193 atoms): 48 s on one H200.", "HSE06 relaxation in our DFT code, 13 runs (192 to 194 atoms): 19 to 55 s each on one H100.", "HSE06 single point with a search for lower states in our DFT code, 12 runs (192 to 194 atoms): 42 to 61 s each on one H100.", "HISS single point with a search for lower states in our DFT code, 9 runs (192 to 194 atoms): 59 to 105 s each on one H100.", "HISS single point with a search for lower states in our DFT code (193 atoms): 60 s on one H200.", "TASK single point with a search for lower states in our DFT code, 9 runs (192 to 194 atoms): 15 to 19 s each on one H100.", "TASK single point with a search for lower states in our DFT code (193 atoms): 150 s on 16 vCPUs (AMD EPYC).", "r²SCAN displacements of hydrogen in our DFT code (194 atoms): 1,307 s on 16 vCPUs (Intel Xeon 6975P-C)."]}